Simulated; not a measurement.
{"series": "Ions by the loss of L from Ir(CO)L (L neutral), in the gas", "what_changes": "the ligand L", "about": "These values are gathered from the members' own records, and the series may have further members that aren't given here. A pair of members is compared in the methods that have both. The methods disagree on it if two put it in opposite orders, each by more than any stated margin, and it's otherwise too close to tell if one is within that margin. Signs are counted likewise. A percentage is null where the mean size is within the margin. Agreement between methods doesn't show that they're right.", "quantities": [{"quantity": "the threshold at 0 K of dissociative ionisation, in eV", "methods_and_checks": ["A threshold is the least energy that an electron has to bring for the parts at rest, with no barrier or resonance calculated, and a negative one means that the step gives out energy. Single points in PySCF, in a triple-zeta basis with diffuse functions (quadruple zeta for CCSD(T)), on ωB97X-D3(BJ) structures, with a shared spin–orbit shift and, unless the value is vertical, zero-point energy. A member may never have been made. Each ion has the lowest form that any start reached. Other isomers weren't searched for, and may lie lower. The check that follows covers only the members that are marked as within it. On 16 measured thresholds of dissociative ionisation (of halomethanes, three hydrides and three carbonyls), ωB97M-V is off by a mean of 0.25 eV (2.1%), which passes the limit of 3% that was set beforehand, as do its trends."], "members": [{"member": "e⁻ + Ir(C2H4)(CO) → Ir(CO)⁺ + C2H4 + 2 e⁻ (L = C2H4, ethylene)", "ωB97M-V": 10.08, "PBE0-D3(BJ)": 10.32, "r²SCAN-D4": 10.51, "B2GP-PLYP-D3(BJ)": 10.46, "CCSD(T)": 10.26}, {"member": "e⁻ + Ir(CO)2 → Ir(CO)⁺ + CO + 2 e⁻ (L = CO, carbonyl)", "ωB97M-V": 10.38, "PBE0-D3(BJ)": 10.75, "r²SCAN-D4": 10.99, "B2GP-PLYP-D3(BJ)": 10.85, "CCSD(T)": 10.6}, {"member": "e⁻ + Ir(CO)(NO) → Ir(CO)⁺ + NO + 2 e⁻ (L = NO, nitrosyl)", "note": "ωB97M-V is 0.84 eV from CCSD(T) for this value, so the main value is unsure. CCSD(T) is unsure, since its triples move it by 1.07 eV for this value.", "ωB97M-V": 10.45, "PBE0-D3(BJ)": 11.15, "r²SCAN-D4": 11.76, "B2GP-PLYP-D3(BJ)": 11.77, "CCSD(T)": 11.29}, {"member": "e⁻ + Ir(CO)(N2) → Ir(CO)⁺ + N2 + 2 e⁻ (L = N2, dinitrogen)", "ωB97M-V": 9.48, "PBE0-D3(BJ)": 9.79, "r²SCAN-D4": 10.03, "B2GP-PLYP-D3(BJ)": 9.93, "CCSD(T)": 9.72}, {"member": "e⁻ + Ir(CO)(CNMe) → Ir(CO)⁺ + CNMe + 2 e⁻ (L = CNMe, methyl isocyanide)", "ωB97M-V": 10.68, "PBE0-D3(BJ)": 11.04, "r²SCAN-D4": 11.24, "B2GP-PLYP-D3(BJ)": 11.2, "CCSD(T)": 10.96}, {"member": "e⁻ + Ir(CO)(PF3) → Ir(CO)⁺ + PF3 + 2 e⁻ (L = PF3, trifluorophosphine)", "ωB97M-V": 10.25, "PBE0-D3(BJ)": 10.48, "r²SCAN-D4": 10.68, "B2GP-PLYP-D3(BJ)": 10.68, "CCSD(T)": 10.51}, {"member": "e⁻ + Ir(CO)(PH3) → Ir(CO)⁺ + PH3 + 2 e⁻ (L = PH3, phosphine)", "ωB97M-V": 10.18, "PBE0-D3(BJ)": 10.43, "r²SCAN-D4": 10.57, "B2GP-PLYP-D3(BJ)": 10.66, "CCSD(T)": 10.45}, {"member": "e⁻ + Ir(CO)(PMe3) → Ir(CO)⁺ + PMe3 + 2 e⁻ (L = PMe3, trimethylphosphine)", "ωB97M-V": 10.71, "PBE0-D3(BJ)": 10.99, "r²SCAN-D4": 11.14, "B2GP-PLYP-D3(BJ)": 11.26, "CCSD(T)": 11.02}, {"member": "e⁻ + Ir(CO)(NH3) → Ir(CO)⁺ + NH3 + 2 e⁻ (L = NH3, ammine)", "ωB97M-V": 10.17, "PBE0-D3(BJ)": 10.36, "r²SCAN-D4": 10.53, "B2GP-PLYP-D3(BJ)": 10.59, "CCSD(T)": 10.46}], "agreement": {"margin": 0.05, "all methods": {"on_each_member's_sign": {"agree": 9, "disagree": 0}, "on_each_pair's_order": {"agree": 29, "disagree": 3, "too_close_to_tell": 4}}, "PBE0-D3(BJ) against ωB97M-V": {"on_each_member's_sign": {"agree": 9, "disagree": 0}, "on_each_pair's_order": {"agree": 30, "disagree": 2, "too_close_to_tell": 4}, "mean_difference": 0.326, "mean_absolute_difference_as_percent_of_the_mean_size": 3.2, "mean_absolute_difference_in_changes_between_members_as_percent_of_their_mean_size": 36.9}, "r²SCAN-D4 against ωB97M-V": {"on_each_member's_sign": {"agree": 9, "disagree": 0}, "on_each_pair's_order": {"agree": 31, "disagree": 2, "too_close_to_tell": 3}, "mean_difference": 0.563, "mean_absolute_difference_as_percent_of_the_mean_size": 5.5, "mean_absolute_difference_in_changes_between_members_as_percent_of_their_mean_size": 64.7}, "B2GP-PLYP-D3(BJ) against ωB97M-V": {"on_each_member's_sign": {"agree": 9, "disagree": 0}, "on_each_pair's_order": {"agree": 31, "disagree": 2, "too_close_to_tell": 3}, "mean_difference": 0.558, "mean_absolute_difference_as_percent_of_the_mean_size": 5.4, "mean_absolute_difference_in_changes_between_members_as_percent_of_their_mean_size": 58.3}, "CCSD(T) against ωB97M-V": {"on_each_member's_sign": {"agree": 9, "disagree": 0}, "on_each_pair's_order": {"agree": 31, "disagree": 2, "too_close_to_tell": 3}, "mean_difference": 0.321, "mean_absolute_difference_as_percent_of_the_mean_size": 3.1, "mean_absolute_difference_in_changes_between_members_as_percent_of_their_mean_size": 40.5}}}, {"quantity": "the threshold at 0 K of dissociative attachment, with the electron on what remains, in eV", "methods_and_checks": ["A threshold is the least energy that an electron has to bring for the parts at rest, with no barrier or resonance calculated, and a negative one means that the step gives out energy. Single points in PySCF, in a triple-zeta basis with diffuse functions (quadruple zeta for CCSD(T)), on ωB97X-D3(BJ) structures, with a shared spin–orbit shift and, unless the value is vertical, zero-point energy. A member may never have been made. Each ion has the lowest form that any start reached. Other isomers weren't searched for, and may lie lower. Thresholds of attachment aren't checked against measurements."], "members": [{"member": "e⁻ + Ir(C2H4)(CO) → Ir(CO)⁻ + C2H4 (L = C2H4, ethylene)", "note": "ωB97M-V is 0.63 eV from CCSD(T) for this value, so the main value is unsure. The spin–orbit shift, which is only rough for a transition metal's ions, is 0.33 eV for this value.", "ωB97M-V": 0.78, "PBE0-D3(BJ)": 0.57, "r²SCAN-D4": 0.51, "B2GP-PLYP-D3(BJ)": 0.22, "CCSD(T)": 0.15}, {"member": "e⁻ + Ir(CO)2 → Ir(CO)⁻ + CO (L = CO, carbonyl)", "note": "ωB97M-V is 0.59 eV from CCSD(T) for this value, so the main value is unsure. The spin–orbit shift, which is only rough for a transition metal's ions, is 0.36 eV for this value.", "ωB97M-V": 1.07, "PBE0-D3(BJ)": 1.0, "r²SCAN-D4": 0.98, "B2GP-PLYP-D3(BJ)": 0.61, "CCSD(T)": 0.48}, {"member": "e⁻ + Ir(CO)(NO) → Ir(CO)⁻ + NO (L = NO, nitrosyl)", "ωB97M-V": 1.14, "PBE0-D3(BJ)": 1.4, "r²SCAN-D4": 1.75, "B2GP-PLYP-D3(BJ)": 1.53, "CCSD(T)": 1.17}, {"member": "e⁻ + Ir(CO)(N2) → Ir(CO)⁻ + N2 (L = N2, dinitrogen)", "note": "ωB97M-V is 0.58 eV from CCSD(T) for this value, so the main value is unsure. The spin–orbit shift, which is only rough for a transition metal's ions, is 0.36 eV for this value.", "ωB97M-V": 0.18, "PBE0-D3(BJ)": 0.03, "r²SCAN-D4": 0.02, "B2GP-PLYP-D3(BJ)": -0.3, "CCSD(T)": -0.4}, {"member": "e⁻ + Ir(CO)(CNMe) → Ir(CO)⁻ + CNMe (L = CNMe, methyl isocyanide)", "note": "ωB97M-V is 0.54 eV from CCSD(T) for this value, so the main value is unsure. The spin–orbit shift, which is only rough for a transition metal's ions, is 0.36 eV for this value.", "ωB97M-V": 1.38, "PBE0-D3(BJ)": 1.28, "r²SCAN-D4": 1.23, "B2GP-PLYP-D3(BJ)": 0.96, "CCSD(T)": 0.84}, {"member": "e⁻ + Ir(CO)(PF3) → Ir(CO)⁻ + PF3 (L = PF3, trifluorophosphine)", "note": "ωB97M-V is 0.55 eV from CCSD(T) for this value, so the main value is unsure. The spin–orbit shift, which is only rough for a transition metal's ions, is 0.34 eV for this value.", "ωB97M-V": 0.94, "PBE0-D3(BJ)": 0.73, "r²SCAN-D4": 0.67, "B2GP-PLYP-D3(BJ)": 0.45, "CCSD(T)": 0.39}, {"member": "e⁻ + Ir(CO)(PH3) → Ir(CO)⁻ + PH3 (L = PH3, phosphine)", "note": "ωB97M-V is 0.55 eV from CCSD(T) for this value, so the main value is unsure. The spin–orbit shift, which is only rough for a transition metal's ions, is 0.34 eV for this value.", "ωB97M-V": 0.88, "PBE0-D3(BJ)": 0.68, "r²SCAN-D4": 0.57, "B2GP-PLYP-D3(BJ)": 0.42, "CCSD(T)": 0.33}, {"member": "e⁻ + Ir(CO)(PMe3) → Ir(CO)⁻ + PMe3 (L = PMe3, trimethylphosphine)", "note": "ωB97M-V is 0.51 eV from CCSD(T) for this value, so the main value is unsure. The spin–orbit shift, which is only rough for a transition metal's ions, is 0.36 eV for this value.", "ωB97M-V": 1.41, "PBE0-D3(BJ)": 1.24, "r²SCAN-D4": 1.14, "B2GP-PLYP-D3(BJ)": 1.03, "CCSD(T)": 0.9}, {"member": "e⁻ + Ir(CO)(NH3) → Ir(CO)⁻ + NH3 (L = NH3, ammine)", "note": "ωB97M-V is 0.53 eV from CCSD(T) for this value, so the main value is unsure. The spin–orbit shift, which is only rough for a transition metal's ions, is 0.36 eV for this value.", "ωB97M-V": 0.87, "PBE0-D3(BJ)": 0.61, "r²SCAN-D4": 0.53, "B2GP-PLYP-D3(BJ)": 0.35, "CCSD(T)": 0.34}], "agreement": {"margin": 0.05, "all methods": {"on_each_member's_sign": {"agree": 8, "disagree": 1}, "on_each_pair's_order": {"agree": 29, "disagree": 3, "too_close_to_tell": 4}}, "PBE0-D3(BJ) against ωB97M-V": {"on_each_member's_sign": {"agree": 8, "disagree": 0, "too_close_to_tell": 1}, "on_each_pair's_order": {"agree": 30, "disagree": 2, "too_close_to_tell": 4}, "mean_difference": -0.123, "mean_absolute_difference_as_percent_of_the_mean_size": 18.8, "mean_absolute_difference_in_changes_between_members_as_percent_of_their_mean_size": 37.2}, "r²SCAN-D4 against ωB97M-V": {"on_each_member's_sign": {"agree": 8, "disagree": 0, "too_close_to_tell": 1}, "on_each_pair's_order": {"agree": 31, "disagree": 2, "too_close_to_tell": 3}, "mean_difference": -0.139, "mean_absolute_difference_as_percent_of_the_mean_size": 28.6, "mean_absolute_difference_in_changes_between_members_as_percent_of_their_mean_size": 64.6}, "B2GP-PLYP-D3(BJ) against ωB97M-V": {"on_each_member's_sign": {"agree": 8, "disagree": 1}, "on_each_pair's_order": {"agree": 31, "disagree": 2, "too_close_to_tell": 3}, "mean_difference": -0.376, "mean_absolute_difference_as_percent_of_the_mean_size": 48.1, "mean_absolute_difference_in_changes_between_members_as_percent_of_their_mean_size": 58.8}, "CCSD(T) against ωB97M-V": {"on_each_member's_sign": {"agree": 8, "disagree": 1}, "on_each_pair's_order": {"agree": 31, "disagree": 2, "too_close_to_tell": 3}, "mean_difference": -0.494, "mean_absolute_difference_as_percent_of_the_mean_size": 52.1, "mean_absolute_difference_in_changes_between_members_as_percent_of_their_mean_size": 40.1}}}, {"quantity": "the threshold at 0 K of dissociative attachment, with the electron on what is lost, in eV", "methods_and_checks": ["A threshold is the least energy that an electron has to bring for the parts at rest, with no barrier or resonance calculated, and a negative one means that the step gives out energy. Single points in PySCF, in a triple-zeta basis with diffuse functions (quadruple zeta for CCSD(T)), on ωB97X-D3(BJ) structures, with a shared spin–orbit shift and, unless the value is vertical, zero-point energy. A member may never have been made. Each ion has the lowest form that any start reached. Other isomers weren't searched for, and may lie lower. Thresholds of attachment aren't checked against measurements."], "members": [{"member": "e⁻ + Ir(CO)(NO) → Ir(CO) + NO⁻ (L = NO, nitrosyl)", "note": "ωB97M-V is 0.67 eV from CCSD(T) for this value, so the main value is unsure. CCSD(T) is unsure, since its triples move it by 0.71 eV for this value.", "ωB97M-V": 1.93, "PBE0-D3(BJ)": 2.39, "r²SCAN-D4": 2.73, "B2GP-PLYP-D3(BJ)": 2.95, "CCSD(T)": 2.6}, {"member": "e⁻ + Ir(CO)(CNMe) → Ir(CO) + CNMe⁻ (as loosely held pieces) (L = CNMe, methyl isocyanide)", "note": "CNMe⁻ has 1 stretched or broken N–C bond (3.40 Å). Without the long bond, its pieces are CN (Hirshfeld charge -0.92) and CH3 (Hirshfeld charge -0.08). So this value isn't comparable with an intact ion's.", "ωB97M-V": 2.5, "PBE0-D3(BJ)": 2.78, "r²SCAN-D4": 2.61, "B2GP-PLYP-D3(BJ)": 2.61, "CCSD(T)": 2.44}, {"member": "e⁻ + Ir(CO)(PF3) → Ir(CO) + PF3⁻ (L = PF3, trifluorophosphine)", "ωB97M-V": 2.2, "PBE0-D3(BJ)": 2.12, "r²SCAN-D4": 2.12, "B2GP-PLYP-D3(BJ)": 2.27, "CCSD(T)": 2.27}], "agreement": {"margin": 0.05, "all methods": {"on_each_member's_sign": {"agree": 3, "disagree": 0}, "on_each_pair's_order": {"agree": 1, "disagree": 2}}, "PBE0-D3(BJ) against ωB97M-V": {"on_each_member's_sign": {"agree": 3, "disagree": 0}, "on_each_pair's_order": {"agree": 2, "disagree": 1}, "mean_difference": 0.22, "mean_absolute_difference_as_percent_of_the_mean_size": 12.4, "mean_absolute_difference_in_changes_between_members_as_percent_of_their_mean_size": 94.7}, "r²SCAN-D4 against ωB97M-V": {"on_each_member's_sign": {"agree": 3, "disagree": 0}, "on_each_pair's_order": {"agree": 1, "disagree": 2}, "mean_difference": 0.277, "mean_absolute_difference_as_percent_of_the_mean_size": 14.9, "mean_absolute_difference_in_changes_between_members_as_percent_of_their_mean_size": 154.4}, "B2GP-PLYP-D3(BJ) against ωB97M-V": {"on_each_member's_sign": {"agree": 3, "disagree": 0}, "on_each_pair's_order": {"agree": 1, "disagree": 2}, "mean_difference": 0.4, "mean_absolute_difference_as_percent_of_the_mean_size": 18.1, "mean_absolute_difference_in_changes_between_members_as_percent_of_their_mean_size": 166.7}, "CCSD(T) against ωB97M-V": {"on_each_member's_sign": {"agree": 3, "disagree": 0}, "on_each_pair's_order": {"agree": 1, "disagree": 2}, "mean_difference": 0.227, "mean_absolute_difference_as_percent_of_the_mean_size": 12.1, "mean_absolute_difference_in_changes_between_members_as_percent_of_their_mean_size": 128.1}}}]}